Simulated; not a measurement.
{"formula": "Bi2MgO6", "space_group": "P4_2/mnm", "property": "Seebeck coefficient against doping and temperature", "of": {"carriers": "holes"}, "method": {"name": "Boltzmann equation at a constant relaxation time, on r²SCAN's bands with spin–orbit coupling", "program": "The DFT code and BoltzTraP2 26.3.1", "known_error": "In our tests on six undoped semimetals at 300 K, it had the wrong sign in four, and missed the measured coefficients by 9 to 177 μV/K. In our tests on 18 doped crystals with gaps under 1 eV in r²SCAN, it missed 76 measured coefficients by 24 μV/K in the median, and nine in ten by under 100. Our checks add no k-points between the lines that a note describes, so a value can occasionally be off by several times what they show, above all where many bands cross near an edge, as in a supercell."}, "notes": ["The undoped values hang on the gap, and the coefficient above all on the assumption that electrons and holes have the same relaxation time.", "Each mass is that of one parabolic band with as many holes and the same conductivity or Seebeck coefficient. Those are of the holes alone, and count the undoped crystal's own among them.", "The values without an axis are for grains of all orientations side by side.", "While one sign of carrier conducts, the coefficient depends on how the relaxation time changes with energy, and not on its length. The second set of values has scattering in proportion to the density of states, which in doped crystals missed measurements by more, nearly always falling short, and sometimes had the wrong sign.", "Doping only moves the Fermi level in the static crystal's bands, which is crude at 10²¹ per cm³. Phonon drag and polarons are left out, and whether the crystal can be so doped or so heated isn't calculated.", "The remaining notes are on the crystal's structure and ground state.", "The ground state's two gaps alone don't show whether spin–orbit coupling has inverted the bands."], "caution": "Some of these results are doubtful; see the notes after them.", "structure": {"cell": {"a": 4.843, "c": 9.762}, "sites": [["Bi", "4e", 0, 0, 0.333], ["Mg", "2a", 0, 0, 0], ["O", "4f", 0.3035, 0.3035, 0], ["O", "8j", 0.3075, 0.3075, 0.3344]], "relaxed_in": "r²SCAN", "starting_structure": "a calculated one from the Materials Project"}, "values": {"net_doping_per_cm3": [1e+18, 1e+19, 1e+20, 1e+21], "seebeck_coefficient_microvolt_per_K": {"300 K": [null, 329, 174, 53], "600 K": [-139, -61, 230, 104], "900 K": [-122, -107, 118, 142]}, "seebeck_coefficient_with_scattering_by_density_of_states_microvolt_per_K": {"300 K": [-312, null, 121, 17], "600 K": [-162, -196, -136, 38], "900 K": [-125, -136, -196, -6]}, "seebeck_coefficient_by_axis_microvolt_per_K": {"a": {"300 K": [-63, 330, 174, 52], "600 K": [-132, -49, 231, 100], "900 K": [-116, -101, 125, 137]}, "c": {"300 K": [null, 323, 176, null], "600 K": [-153, -86, 230, 113], "900 K": [-132, -120, 103, 153]}}, "conductivity_over_relaxation_time_1e18_per_ohm_m_s": {"300 K": [0.065, 0.17, 1.6, 13], "600 K": [0.91, 0.68, 1.5, 12], "900 K": [2.5, 2.2, 1.9, 10]}, "conductivity_over_relaxation_time_by_axis_1e18_per_ohm_m_s": {"a": {"300 K": [0.067, 0.18, 1.7, 14], "600 K": [0.91, 0.69, 1.6, 12], "900 K": [2.5, 2.2, 1.9, 11]}, "c": {"300 K": [null, 0.14, 1.3, 11], "600 K": [0.9, 0.65, 1.3, 10], "900 K": [2.5, 2.2, 1.7, 9.5]}}, "undoped_seebeck_coefficient_microvolt_per_K": {"300 K": -225, "600 K": -144, "900 K": -123}, "undoped_seebeck_coefficient_with_scattering_by_density_of_states_microvolt_per_K": {"300 K": -264, "600 K": -158, "900 K": -124}, "undoped_seebeck_coefficient_by_axis_microvolt_per_K": {"a": {"300 K": -217, "600 K": -138, "900 K": -118}, "c": {"300 K": null, "600 K": -156, "900 K": -133}}, "undoped_conductivity_over_relaxation_time_1e18_per_ohm_m_s": {"300 K": 0.098, "600 K": 0.95, "900 K": 2.5}, "undoped_conductivity_over_relaxation_time_by_axis_1e18_per_ohm_m_s": {"a": {"300 K": 0.099, "600 K": 0.95, "900 K": 2.5}, "c": {"300 K": null, "600 K": 0.95, "900 K": 2.6}}, "undoped_carriers_of_each_sign_per_cm3": {"300 K": 6.1e+17, "600 K": 6.7e+18, "900 K": 2e+19}, "fermi_level_below_the_valence_band_top_eV": {"300 K": [-0.1, -0.04, 0.03, 0.19], "600 K": [-0.16, -0.13, -0.02, 0.17], "900 K": [-0.22, -0.2, -0.09, 0.13]}, "conductivity_mass_in_electron_masses": {"300 K": [1.7, 1.7, 1.8, 2.2], "600 K": [2.0, 2.0, 2.0, 2.4], "900 K": [2.3, 2.3, 2.3, 2.7]}, "seebeck_mass_in_electron_masses": {"300 K": [null, 1.6, 1.7, 1.8], "600 K": [1.7, 1.7, 1.7, 1.9], "900 K": [1.8, 1.8, 1.8, 1.9]}, "highest_power_factor_over_relaxation_time_1e10_W_per_m_K2_s": {"300 K": null, "600 K": 13, "900 K": 21}, "doping_at_that_power_factor_per_cm3": {"300 K": null, "600 K": 6e+20, "900 K": 1e+21}, "seebeck_coefficient_at_that_power_factor_microvolt_per_K": {"300 K": null, "600 K": 136, "900 K": 142}, "gap_of_these_bands_eV": 0.14}, "ground_state": {"method": "r²SCAN", "program": "dft", "energy_above_hull_meV_per_atom": 14, "magnetic_order": "none"}, "notes_on_the_results": {"notes": ["The undoped crystal's own electrons and holes change the coefficient by 10 μV/K or more up to 10¹⁹ per cm³ at 300 K, up to 10²⁰ at 600 K and up to 10²⁰ at 900 K, and the second set's often at heavier doping and lower temperature too. Those values, of which some even have their sign reversed, hang on the gap, and on giving electrons and holes the same relaxation time. r²SCAN usually makes a gap too narrow. HSE06 gives these bands a gap of 1.09 eV.", "The bands have a gap of 0.14 eV, against a gap of 0.10 eV without spin–orbit coupling. A narrow gap or an overlap can change much with the method, and these results with it.", "Within 0.3 eV of their top, the valence bands have maxima at Γ (one valley).", "The sums count the calculated bands' states within 1.2 eV of the band edges, with BoltzTraP2's limit on the Fermi function's argument (fd._FD_XMAX) set to 60. For the second set, our script finds the mean squared velocity at each energy in bins of 0.005 meV, on up to eight randomly shifted k-meshes.", "BoltzTraP2 interpolated the bands from 199 k-points that symmetry leaves distinct, and misses further points near the edges by about 1 meV. The crystal's lattice planes lie up to 9.8 Å apart, so each k-point near a band edge was put on a line of 12 across the zone, at right angles to those planes. As a check, the sums were repeated with lines of half as many, and with a Fourier series that is smoother from one line to the next, and on a coarser mesh of the interpolated bands, each time with other random shifts. That changes the given tables of Seebeck coefficients and conductivities by 4% or less, with a coefficient's size taken as at least 86 μV/K and at most 500. Any that it changes by over 5%, or doesn't give, is null, as is an axis's coefficient wherever its conductivity is. So is any mass or power factor that rests on one, or itself changes by over 10%, or whose best doping isn't settled.", "The highest power factor is sought among the dopings of 10¹⁷ to 10²¹ per cm³ that give the coefficient the carriers' own sign, and leave the Fermi level within 0.5 eV of the gap. At 900 K it is still rising at one of those limits.", "The remaining notes are on the crystal's structure and ground state.", "In r²SCAN, a gap as narrow as this crystal's is often half the real one, or less."]}, "run_times": {"this_property": ["r²SCAN+SOC single point with band energies, 4 runs (18 atoms, 72 k-points): from 30 s (bands at 19 k-points) to 2.1 min (bands at 135 k-points) on 16 vCPUs, summing to 4.1 min.", "BoltzTraP2, band interpolation and Boltzmann transport, 4 runs (18 atoms, 13 bands): from 8 s (136 irreducible k-points) to 33 s (199 irreducible k-points) on 4 vCPUs (AMD EPYC), summing to 60 s.", "BoltzTraP2, band interpolation and search for valleys (18 atoms, 13 bands, 70 irreducible k-points): 2 s on 4 vCPUs (AMD EPYC).", "Together these used 70 vCPU-minutes."]}}